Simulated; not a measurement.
{"formula": "KNiRuBr6", "space_group": "P312", "property": "band gap", "method": {"name": "HSE06, without phonons or spin–orbit coupling", "program": "dft", "known_error": "In our tests on 44 magnetic insulators of 3d metals, HSE06 missed the measured gap, mostly an edge of absorption, by 0.7 eV on average, and was usually too wide."}, "notes": ["Whether the gap is direct is judged in the zone of the magnetic cell, which is twice as large as the crystal's primitive cell and folds its bands.", "HSE06 can hold up moments and open a false gap in a compound that is really a metal, as many with one d electron or a mixed valence are.", "An atomic sphere holds only a third to three quarters of a 4d or 5d ion's spin.", "The remaining notes are on the crystal's structure and ground state.", "r²SCAN+U+rVV10 can choose the wrong magnetic order, or give one to a crystal that really has none."], "caution": "The crystal's structure or ground state is in some doubt; see the notes after the results.", "structure": {"cell": {"a": 6.532, "c": 7.177}, "sites": [["K", "1a", 0, 0, 0], ["Ni", "1d", "1/3", "2/3", 0.5], ["Ru", "1f", "2/3", "1/3", 0.5], ["Br", "6l", 0.3688, 0.0046, 0.2991]], "relaxed_in": "r²SCAN+U+rVV10 (U = 2.4 eV on Ni)", "starting_structure": "a calculated one from the Alexandria database"}, "values": {"band_gap_eV": 1.94, "gap_type": "direct", "least_direct_gap_eV": 1.94, "sizes_of_the_largest_moments_within_atomic_spheres_μB": {"Ni": 1.65, "Ru": 0.78}}, "ground_state": {"method": "r²SCAN+U+rVV10", "program": "dft", "energy_above_hull_meV_per_atom": 45, "band_gap_eV": 0.59, "magnetic_order": "antiferromagnetic"}, "notes_on_the_results": {"notes": ["The remaining notes are on the crystal's structure and ground state.", "In its magnetic order, a distortion strains the crystal by up to 0.5% and shifts atoms by up to 0.03 Å, which is averaged out in the structure that is given.", "The ground state leaves out spin–orbit coupling, which is strong on Ru, and can change or remove the moments, and with them the order and any gap."]}, "run_times": {"this_property": ["HSE06 single point with band energies (18 atoms, 18 k-points, bands at 4 k-points, spin-polarised): 1.9 min on 16 vCPUs (Intel Xeon)."]}}